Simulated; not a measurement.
{"material": "Ru(0001) on Ta-ended Ta₂AlC(0001) (211 MAX structure)", "family": "metal films on ceramics with which they would react", "design": {"metal": "Ru(0001)", "substrate": "Ta2AlC(0001):Ta"}, "interface": "Ru(0001) on Ta-ended Ta₂AlC(0001) (211 MAX structure)", "metal_structure": "hcp", "model": "A clean film on a clean face, at 0 K. It is strained to a common cell with at least six of its atoms to a layer, and never to a smaller one or a multiple of that, even where the two lattices match, so it usually meets the face at many different sites. The work of adhesion is the work to part them, or twice the metal's surface energy if that is less. The contact angle follows from it by the Young–Dupré equation.", "method": "r²SCAN+rVV10 with PAW at 450 eV, in the DFT code. The learned potential PET-MAD searched for the face's reconstruction and the film's placing, and DFT relaxed the lowest that it found, with the ceramic's lower half held and the film's outer layers rigid. There is no dipole correction. Each material's crystal and surface energy, and an insulator's band edges, were calculated once beforehand, and aren't among this design's timed runs.", "check_against_measurements": {"summary": "This method failed its check. On 45 pairs that would react, changes in the work of adhesion were 1.3 J/m² from those of liquid drops, mostly read at second hand, where 0.45 was allowed and predicting none gives 0.94. Under half of the large changes had the right sign. The drops' works were divided by 0.78, for temperature. A real drop lies on the products of its reaction, while this film lies on the unreacted crystal. The angle was not scored, and the height and any barrier are unchecked.", "properties": {}}, "warnings": ["This face's ending names its highest atoms, or an ionic crystal's highest cation, which needn't make up its whole outer plane."], "work_of_adhesion_J_per_m2": 6.25, "work_to_part_J_per_m2": 6.25, "work_to_part_before_sides_relax_J_per_m2": 6.57, "work_to_part_by_PET_MAD_J_per_m2": 5.28, "given_back_as_sides_relax_J_per_m2": {"film": 0.22, "ceramic": 0.11}, "contact_angle_degrees": 22, "metal_surface_energy_J_per_m2": 3.24, "ceramic_surface_energy_mean_of_both_faces_J_per_m2": 2.78, "first_layer_above_highest_ceramic_atom_angstrom": 2.28, "first_layer_to_nearest_ceramic_atom": {"Ru–Al": {"least_angstrom": 7.13, "mean_angstrom": 7.16, "film_atoms": 9, "film_atoms_near_the_least": 9, "near_means_within_angstrom": 0.35}, "Ru–Ta": {"least_angstrom": 2.48, "mean_angstrom": 2.6, "film_atoms": 9, "film_atoms_near_the_least": 9, "near_means_within_angstrom": 0.35}, "Ru–C": {"least_angstrom": 3.63, "mean_angstrom": 3.74, "film_atoms": 9, "film_atoms_near_the_least": 9, "near_means_within_angstrom": 0.35}}, "in_the_top_angstrom_of_a_cell_of_the_bare_face": "1 Ta", "area_angstrom2": 57.1, "film_principal_strains": [0.004, 0.004], "angle_as_laid_between_film_shortest_in_plane_bond_and_face_shortest_repeat_degrees": 19.1, "k_mesh": [4, 4, 1], "crystals": ["Ta₂AlC is indexed in P63/mmc, with a = 3.069 Å, c = 13.909 Å, as DFT relaxed it. It started from the Materials Project's entry mp-1025441, which PET-MAD relaxed first."], "structure_relaxed_by_PET_MAD": {"cell_angstrom": [[-6.137, -5.315, 0.0], [1.534, -7.973, 0.0], [0.0, 0.0, 31.454]], "elements": ["Al", "Al", "Al", "Al", "Al", "Al", "Al", "Ta", "Ta", "Ta", "Ta", "Ta", "Ta", "Ta", "C", "C", "C", "C", "C", "C", "C", "Ta", "Ta", "Ta", "Ta", "Ta", "Ta", "Ta", "Al", "Al", "Al", "Al", "Al", "Al", "Al", "Ta", "Ta", "Ta", "Ta", "Ta", "Ta", "Ta", "C", "C", "C", "C", "C", "C", "C", "Ta", "Ta", "Ta", "Ta", "Ta", "Ta", "Ta", "Ru", "Ru", "Ru", "Ru", "Ru", "Ru", "Ru", "Ru", "Ru", "Ru", "Ru", "Ru", "Ru", "Ru", "Ru", "Ru", "Ru", "Ru", "Ru", "Ru", "Ru", "Ru", "Ru", "Ru", "Ru", "Ru", "Ru", "Ru", "Ru", "Ru", "Ru", "Ru", "Ru", "Ru", "Ru", "Ru"], "positions_angstrom": [[-3.071, -8.857, 5.5], [-4.606, -6.2, 5.5], [-1.537, -6.2, 5.5], [-3.071, -3.542, 5.5], [-0.003, -3.542, 5.5], [-0.003, -8.857, 5.5], [-4.606, -11.515, 5.5], [-1.54, -9.741, 7.719], [-3.074, -7.084, 7.719], [-0.006, -7.084, 7.719], [-1.54, -4.426, 7.719], [-4.609, -9.741, 7.719], [-0.006, -1.768, 7.719], [-4.609, -4.426, 7.719], [-3.072, -10.629, 8.976], [-4.606, -7.971, 8.976], [-1.537, -7.971, 8.976], [-3.072, -5.314, 8.976], [-0.003, -5.314, 8.976], [-1.537, -2.656, 8.976], [1.532, -7.971, 8.976], [-3.069, -8.858, 10.237], [-4.603, -6.201, 10.237], [-1.534, -6.201, 10.237], [-3.069, -3.543, 10.237], [0.0, -3.543, 10.237], [0.0, -8.858, 10.237], [-4.603, -11.516, 10.237], [-1.539, -9.747, 12.476], [-3.064, -7.091, 12.474], [0.002, -7.094, 12.478], [-1.545, -4.434, 12.478], [-4.609, -9.74, 12.478], [-0.011, -1.784, 12.475], [-4.612, -4.422, 12.474], [-3.058, -8.852, 14.712], [-4.605, -6.204, 14.696], [-1.521, -6.208, 14.714], [-3.084, -3.54, 14.712], [-0.013, -3.557, 14.716], [0.003, -8.877, 14.712], [-4.606, -11.504, 14.715], [-3.085, -10.612, 15.995], [-4.611, -7.955, 15.946], [-1.511, -7.973, 15.992], [-3.083, -5.334, 15.942], [0.002, -5.323, 16.015], [-1.545, -2.684, 15.996], [-6.114, -5.324, 15.946], [-1.533, -9.746, 17.267], [-3.063, -7.098, 17.247], [0.067, -7.132, 17.242], [-1.593, -4.48, 17.242], [-4.611, -9.669, 17.244], [-0.014, -1.778, 17.254], [-4.592, -4.421, 17.244], [-2.598, -8.571, 19.506], [-3.078, -5.823, 19.553], [-1.974, -11.228, 19.506], [-0.605, -6.684, 19.627], [-0.896, -4.032, 19.623], [0.009, -9.345, 19.505], [-4.582, -10.426, 19.645], [-5.036, -7.651, 19.564], [-4.116, -13.006, 19.56], [-1.514, -9.713, 21.669], [-2.074, -7.074, 21.688], [-2.506, -4.382, 21.681], [0.5, -7.919, 21.684], [0.017, -5.278, 21.718], [-0.487, -2.57, 21.692], [-3.518, -11.518, 21.693], [-4.074, -8.857, 21.684], [-4.584, -6.166, 21.676], [-2.537, -8.531, 23.826], [-3.049, -5.873, 23.826], [-2.026, -11.188, 23.826], [-0.491, -6.759, 23.826], [-1.003, -4.101, 23.826], [0.02, -9.416, 23.826], [-4.583, -10.302, 23.826], [-5.094, -7.645, 23.826], [-4.072, -12.96, 23.826], [-1.514, -9.712, 25.954], [-2.026, -7.054, 25.954], [-2.537, -4.397, 25.954], [0.532, -7.94, 25.954], [0.02, -5.282, 25.954], [-0.491, -2.625, 25.954], [-3.56, -11.483, 25.954], [-4.072, -8.826, 25.954], [-4.583, -6.168, 25.954]]}, "structure_relaxed_by_DFT": {"cell_angstrom": [[-6.137, -5.315, 0.0], [1.534, -7.973, 0.0], [0.0, 0.0, 31.454]], "elements": ["Al", "Al", "Al", "Al", "Al", "Al", "Al", "Ta", "Ta", "Ta", "Ta", "Ta", "Ta", "Ta", "C", "C", "C", "C", "C", "C", "C", "Ta", "Ta", "Ta", "Ta", "Ta", "Ta", "Ta", "Al", "Al", "Al", "Al", "Al", "Al", "Al", "Ta", "Ta", "Ta", "Ta", "Ta", "Ta", "Ta", "C", "C", "C", "C", "C", "C", "C", "Ta", "Ta", "Ta", "Ta", "Ta", "Ta", "Ta", "Ru", "Ru", "Ru", "Ru", "Ru", "Ru", "Ru", "Ru", "Ru", "Ru", "Ru", "Ru", "Ru", "Ru", "Ru", "Ru", "Ru", "Ru", "Ru", "Ru", "Ru", "Ru", "Ru", "Ru", "Ru", "Ru", "Ru", "Ru", "Ru", "Ru", "Ru", "Ru", "Ru", "Ru", "Ru", "Ru"], "positions_angstrom": [[-3.071, -8.857, 5.5], [-4.606, -6.2, 5.5], [-1.537, -6.2, 5.5], [-3.071, -3.542, 5.5], [-0.003, -3.542, 5.5], [-0.003, -8.857, 5.5], [-4.606, -11.515, 5.5], [-1.54, -9.741, 7.719], [-3.074, -7.084, 7.719], [-0.006, -7.084, 7.719], [-1.54, -4.426, 7.719], [-4.609, -9.741, 7.719], [-0.006, -1.768, 7.719], [-4.609, -4.426, 7.719], [-3.072, -10.629, 8.976], [-4.606, -7.971, 8.976], [-1.537, -7.971, 8.976], [-3.072, -5.314, 8.976], [-0.003, -5.314, 8.976], [-1.537, -2.656, 8.976], [1.532, -7.971, 8.976], [-3.069, -8.858, 10.237], [-4.603, -6.201, 10.237], [-1.534, -6.201, 10.237], [-3.069, -3.543, 10.237], [0.0, -3.543, 10.237], [0.0, -8.858, 10.237], [-4.603, -11.516, 10.237], [-1.532, -9.739, 12.456], [-3.06, -7.078, 12.456], [0.01, -7.082, 12.461], [-1.537, -4.43, 12.461], [-4.603, -9.733, 12.462], [0.003, -1.774, 12.456], [-4.607, -4.42, 12.456], [-3.059, -8.851, 14.692], [-4.601, -6.196, 14.69], [-1.52, -6.202, 14.699], [-3.074, -3.533, 14.692], [-0.011, -3.546, 14.699], [0.001, -8.862, 14.691], [-4.602, -11.497, 14.702], [-3.089, -10.605, 15.969], [-4.603, -7.943, 15.917], [-1.506, -7.956, 15.968], [-3.086, -5.323, 15.917], [0.003, -5.31, 15.997], [-1.537, -2.68, 15.969], [-6.113, -5.32, 15.92], [-1.532, -9.738, 17.216], [-3.061, -7.102, 17.225], [0.087, -7.118, 17.217], [-1.604, -4.481, 17.22], [-4.615, -9.642, 17.22], [-0.022, -1.76, 17.227], [-4.58, -4.404, 17.227], [-2.598, -8.576, 19.448], [-3.087, -5.819, 19.516], [-1.968, -11.222, 19.445], [-0.605, -6.688, 19.563], [-0.884, -4.044, 19.554], [0.005, -9.35, 19.441], [-4.595, -10.439, 19.57], [-5.026, -7.647, 19.518], [-4.109, -13.025, 19.521], [-1.516, -9.717, 21.627], [-2.056, -7.072, 21.649], [-2.517, -4.382, 21.648], [0.499, -7.935, 21.65], [0.013, -5.286, 21.671], [-0.495, -2.6, 21.648], [-3.538, -11.503, 21.652], [-4.071, -8.861, 21.648], [-4.587, -6.174, 21.633], [-2.542, -8.536, 23.735], [-3.053, -5.879, 23.735], [-2.03, -11.194, 23.735], [-0.496, -6.765, 23.735], [-1.007, -4.107, 23.735], [0.016, -9.422, 23.735], [-4.588, -10.308, 23.735], [-5.099, -7.65, 23.735], [-4.076, -12.966, 23.735], [-1.519, -9.717, 25.863], [-2.03, -7.06, 25.863], [-2.542, -4.402, 25.863], [0.527, -7.946, 25.863], [0.016, -5.288, 25.863], [-0.496, -2.631, 25.863], [-3.565, -11.489, 25.863], [-4.076, -8.832, 25.863], [-4.588, -6.174, 25.863]]}, "notes_on_the_results": {"warnings": ["The ceramic itself would cleave for less than the work of adhesion, at 5.56 J/m².", "By PET-MAD's energies of known phases, these two would react, by 0.38 eV an atom. This is their contact before any new phase has grown."]}, "run_times": ["search of a film's placings with PET-MAD (92 atoms): 34 s on 16 vCPUs (AMD EPYC).", "r²SCAN+rVV10 relaxation of a slab, 5 runs (36 to 92 atoms): 103 to 407 s each on 16 vCPUs (Intel Xeon)."]}